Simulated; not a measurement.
{"formula": "Ca3LaTi4O12", "space_group": "Pm", "property": "electric field gradients and quadrupole couplings", "method": {"name": "r²SCAN+U (U = 1.4 eV on Ti)", "program": "dft", "known_error": "In our tests on 74 crystals, none a known magnet or with a U, 83 quadrupole couplings lay typically 10% from the measured ones, but small ones can be far off, and in four salts with nearly degenerate d orbitals Fe's Mössbauer splittings were mostly 1.6 to 3 times too large."}, "notes": ["The gradients are for atoms at rest. Vzz is the tensor's principal value of largest size. A coupling is the size of eQVzz/h, for the isotope's tabulated quadrupole moment Q (Stone, IAEA, INDC(NDS)-0833, 2021). A site's number counts its element's sites in the structure's order.", "The gradients are those of the magnetic state, whose order, uneven filling of the orbitals or slight distortion can give a site a gradient or an asymmetry that the structure's symmetry forbids. Where it makes a site's atoms differ, the largest is given. An NQR line leaves out the hyperfine field of that order, which would split it.", "The remaining notes are on the crystal's structure and ground state.", "r²SCAN+U can choose the wrong magnetic order, or give one to a crystal that really has none."], "caution": "Some of these results are doubtful; see the notes after them.", "structure": {"cell": {"a": 5.431, "b": 7.724, "c": 5.487, "beta": 90.09}, "sites": [["Ca", "1a", 0, 0, 0], ["Ca", "1a", 0.4853, 0, 0.506], ["Ca", "1b", 0.5007, 0.5, 0.5826], ["La", "1b", 0.9872, 0.5, 0.075], ["Ti", "2c", 0.4924, 0.2445, 0.0434], ["Ti", "2c", 0.9931, 0.2453, 0.5428], ["O", "1a", 0.5694, 0, 0.07], ["O", "1a", 0.916, 0, 0.5564], ["O", "1b", 0.068, 0.5, 0.5374], ["O", "1b", 0.429, 0.5, 0.0208], ["O", "2c", 0.2004, 0.213, 0.2517], ["O", "2c", 0.2804, 0.2083, 0.7567], ["O", "2c", 0.7036, 0.293, 0.3311], ["O", "2c", 0.7805, 0.2818, 0.8309]], "relaxed_in": "r²SCAN+U (U = 1.4 eV on Ti)", "starting_structure": "a guess, made by putting other elements into another crystal's structure, and relaxing or resizing it with learned potentials"}, "values": {"sites": {"Ca1": {"Vzz_1e21_V_per_m2": -1.48, "asymmetry": 0.58, "isotope": "43Ca", "quadrupole_coupling_size_MHz": 1.46, "highest_NQR_line_MHz": 0.302}, "Ca2": {"Vzz_1e21_V_per_m2": -2.52, "asymmetry": 0.34, "isotope": "43Ca", "quadrupole_coupling_size_MHz": 2.48, "highest_NQR_line_MHz": 0.526}, "Ca3": {"Vzz_1e21_V_per_m2": -2.56, "asymmetry": 0.48, "isotope": "43Ca", "quadrupole_coupling_size_MHz": 2.52, "highest_NQR_line_MHz": 0.527}, "La": {"Vzz_1e21_V_per_m2": 7.83, "asymmetry": 0.85, "Vzz_axis": "at 49° to its shortest bond (to O)", "isotope": "139La", "quadrupole_coupling_size_MHz": 39.0, "highest_NQR_line_MHz": 7.72}, "Ti1": {"Vzz_1e21_V_per_m2": 0.91, "asymmetry": 0.9, "isotope": "49Ti", "quadrupole_coupling_size_MHz": 5.43, "highest_NQR_line_MHz": 1.06}, "Ti2": {"Vzz_1e21_V_per_m2": -1.28, "asymmetry": 0.23, "isotope": "49Ti", "quadrupole_coupling_size_MHz": 7.67, "highest_NQR_line_MHz": 1.64}, "O1": {"Vzz_1e21_V_per_m2": 1.38, "asymmetry": 0.66, "isotope": "17O", "quadrupole_coupling_size_MHz": 0.855, "highest_NQR_line_MHz": 0.239}, "O2": {"Vzz_1e21_V_per_m2": 1.3, "asymmetry": 0.52, "isotope": "17O", "quadrupole_coupling_size_MHz": 0.808, "highest_NQR_line_MHz": 0.231}, "O3": {"Vzz_1e21_V_per_m2": -1.74, "asymmetry": 0.53, "isotope": "17O", "quadrupole_coupling_size_MHz": 1.08, "highest_NQR_line_MHz": 0.308}, "O4": {"Vzz_1e21_V_per_m2": 1.7, "asymmetry": 0.63, "isotope": "17O", "quadrupole_coupling_size_MHz": 1.05, "highest_NQR_line_MHz": 0.296}, "O5": {"Vzz_1e21_V_per_m2": -1.68, "asymmetry": 0.46, "isotope": "17O", "quadrupole_coupling_size_MHz": 1.04, "highest_NQR_line_MHz": 0.3}, "O6": {"Vzz_1e21_V_per_m2": 1.33, "asymmetry": 0.41, "isotope": "17O", "quadrupole_coupling_size_MHz": 0.826, "highest_NQR_line_MHz": 0.24}, "O7": {"Vzz_1e21_V_per_m2": -2.0, "asymmetry": 0.53, "isotope": "17O", "quadrupole_coupling_size_MHz": 1.24, "highest_NQR_line_MHz": 0.353}, "O8": {"Vzz_1e21_V_per_m2": 1.51, "asymmetry": 0.99, "isotope": "17O", "quadrupole_coupling_size_MHz": 0.934, "highest_NQR_line_MHz": 0.248}}}, "ground_state": {"method": "r²SCAN+U", "program": "dft", "energy_above_hull_meV_per_atom": 0, "magnetic_order": "ferromagnetic"}, "notes_on_the_results": {"notes": ["At Ca1, Ca2, Ca3, Ti1, Ti2, O1, O2, O3, O4, O5, O6, O7 and O8, a coarser mesh of k-points may change the gradient by up to a quarter, or by 0.04 × 10²¹ V/m² where it is small.", "Where the asymmetry is near 1, Vzz's sign and axis say little.", "The remaining notes are on the crystal's structure and ground state.", "The electrons with a U may settle in several states, and this is the lowest that a search found in this cell.", "The ground state's Fermi level lies about 0.6 eV above a gap of about 2.8 eV, with 1 electron between them for every 20 atoms.", "The crystal comes out as a metal with its U, which suits insulators: a U favours moments, and an order of charges or orbitals that would open a gap can be missed."]}, "run_times": {"this_property": ["r²SCAN+U single point with electric field gradients, 2 runs (20 atoms, spin-polarised): 1.8 min (392 k-points) and 3.5 min (810 k-points) on 16 vCPUs (AMD EPYC)."]}}